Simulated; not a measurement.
{"formula": "Ca4PbSn", "space_group": "P4/mmm", "property": "Mössbauer parameters", "of": {"nucleus": "119Sn"}, "method": {"name": "r²SCAN", "program": "dft", "known_error": "In our tests its isomer shifts missed 27 measured ones by 0.12 mm/s on average, and its splittings were typically a quarter off, and too large for tin(II)."}, "notes": ["The parameters are for atoms at rest. Velocities are for the γ ray of 23.87 keV. The splitting has the sign of eQVzz, for the excited level's tabulated quadrupole moment Q of −132 mb (Stone, IAEA, INDC(NDS)-0833, 2021).", "The isomer shift is against CaSnO₃ or SnO₂, from the density at the nucleus by a straight line that is fitted to the measured shifts of 27 sites. How well it ranks similar crystals hasn't been tested.", "Spin–orbit coupling is left out, which can move the gradients at and beside Pb and Sn. In our tests it moved some heavy elements' by next to nothing, and Bi's in Bi₂Se₃ by over half.", "The remaining notes are on the crystal's structure and ground state.", "The ground state's two gaps alone don't show whether spin–orbit coupling has inverted the bands.", "Without spin–orbit coupling, the gap in r²SCAN of a compound of Pb, Bi or Po can be far wider than the real one, as it is in PbTe and Bi₂Te₃.", "With spin–orbit coupling a gap in r²SCAN is usually too narrow, unless the bands are inverted, so it needn't be nearer the real one than the gap without."], "structure": {"cell": {"a": 5.35, "c": 7.566}, "sites": [["Ca", "4i", 0, 0.5, 0.2509], ["Pb", "1a", 0, 0, 0], ["Sn", "1d", 0.5, 0.5, 0.5]], "relaxed_in": "r²SCAN", "starting_structure": "a calculated one from the Alexandria database"}, "values": {"sites": {"Sn": {"isomer_shift_mm_per_s": 1.75, "quadrupole_splitting_mm_per_s": 0.01, "Vzz_1e21_V_per_m2": -0.147, "asymmetry": 0, "Vzz_axis": "along c"}}}, "ground_state": {"method": "r²SCAN", "program": "dft", "energy_above_hull_meV_per_atom": 14, "magnetic_order": "none"}, "notes_on_the_results": {"notes": ["By Löwdin's projections, Sn's valence shell holds 1.46 s and 3.93 p electrons, of which the p orbital along the axis of Vzz holds 1.31 electrons, and the two across it 1.31 each on average. These counts move charge from anions to cations, so they compare only between sites with like neighbours, and to about 0.03 electron. In our tests an imbalance of under 0.2 electron followed the gradient poorly. In a few test crystals an s electron was worth about +3.6 mm/s of shift, and a p electron −0.4."]}, "run_times": {"this_property": ["r²SCAN single point with electric field gradients (6 atoms, 245 k-points): 11 s on 4 vCPUs (Intel Xeon).", "r²SCAN single point (6 atoms, 245 k-points): 11 s on 4 vCPUs (Intel Xeon).", "Together these used 88 vCPU-seconds."]}}